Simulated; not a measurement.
{"formula": "SnNbF7", "space_group": "P2_1/m", "property": "dielectric response", "method": {"name": "r²SCAN perturbation theory for the field, and r²SCAN+rVV10 finite displacements for the vibrations, at 0 K", "program": "dft"}, "notes": ["The indices and the reflectance, at normal incidence, hold well below the gap and above the vibrations, and the polarisability is by Clausius and Mossotti's relation. A single permittivity is a mean over directions, and the single index and the reflectance follow from the mean electronic permittivity. The principal indices are listed lowest first, and the birefringence is their spread.", "Tensors have x along a and y in the plane of a and b, and a Born tensor is that of the atom at its site's listed position, with a row for each direction of the field. An element's sites are numbered in the structure's order.", "The listed frequencies are harmonic, at Γ and transverse, with each degenerate set given once, and a negative one is imaginary. Stability away from Γ wasn't calculated.", "The values leave out spin–orbit coupling.", "The remaining notes are on the crystal's structure and ground state.", "The gap of a halide in r²SCAN+rVV10 is typically 25 to 35% too narrow, by our tests."], "caution": "Some of these results are doubtful; see the notes after them.", "structure": {"cell": {"a": 4.877, "b": 7.264, "c": 6.731, "beta": 93.69}, "sites": [["Sn", "2e", 0.0503, 0.25, 0.1698], ["Nb", "2e", 0.5428, 0.25, 0.7015], ["F", "2e", 0.3773, 0.25, 0.4175], ["F", "2e", 0.404, 0.25, 0.9849], ["F", "2e", 0.8494, 0.25, 0.5447], ["F", "4f", 0.2014, 0.571, 0.1486], ["F", "4f", 0.3193, 0.0399, 0.6942]], "relaxed_in": "r²SCAN+rVV10", "starting_structure": "a guess, made by putting other elements into another crystal's structure, and relaxing or resizing it with learned potentials"}, "values": {"static_permittivity": null, "electronic_permittivity": 3.17, "ionic_permittivity": null, "refractive_index": 1.78, "principal_refractive_indices": [1.767, 1.773, 1.804], "birefringence": 0.037, "reflectance_below_the_gap": 0.079, "electronic_polarisability_Å3_per_formula_unit": 11.9, "static_permittivity_tensor": null, "electronic_permittivity_tensor": [[3.13, 0, 0.02], [0, 3.14, 0], [0.02, 0, 3.25]], "born_charges_e": [{"site": "Sn", "mean": 3.62, "tensor": [[3.52, 0, -0.01], [0, 3.62, 0], [0.07, 0, 3.71]]}, {"site": "Nb", "mean": 5.67, "tensor": [[5.71, 0, 0.31], [0, 5.33, 0], [0.11, 0, 5.97]]}, {"site": "F1", "mean": -1.41, "tensor": [[-1.16, 0, -1.09], [0, -0.5, 0], [-1.15, 0, -2.58]]}, {"site": "F2", "mean": -1.42, "tensor": [[-1.66, 0, 1.11], [0, -0.54, 0], [1.17, 0, -2.06]]}, {"site": "F3", "mean": -1.2, "tensor": [[-1.65, 0, 0.8], [0, -0.51, 0], [0.88, 0, -1.45]]}, {"site": "F4", "mean": -1.51, "tensor": [[-1.25, -0.7, -0.6], [-0.75, -2.1, -0.23], [-0.53, -0.18, -1.19]]}, {"site": "F5", "mean": -1.11, "tensor": [[-1.13, -0.76, 0.04], [-0.77, -1.6, 0.04], [-0.01, 0.01, -0.6]]}], "infrared_active_frequencies_cm-1": [-44, 75, 77, 101, 112, 139, 141, 195, 254, 262, 264, 274, 285, 306, 324, 330, 360, 392, 397, 437, 449, 623, 630, 656], "permittivity_that_each_adds": null, "other_optical_frequencies_cm-1": [-23, 52, 55, 68, 77, 100, 113, 123, 124, 134, 169, 231, 250, 251, 278, 285, 310, 329, 355, 365, 389, 391, 416, 482, 607, 649, 654], "highest_polar_longitudinal_frequency_cm-1": 712}, "ground_state": {"method": "r²SCAN+rVV10", "program": "dft", "energy_above_hull_meV_per_atom": 0, "magnetic_order": "none"}, "notes_on_the_results": {"notes": ["Light that passes straight through the layers has indices of 1.773 and 1.802, which differ by 0.029.", "The static permittivity is too unsure to count as a result. A vibration at Γ is imaginary, at 44i cm⁻¹, so in r²SCAN+rVV10 the crystal would distort, unless zero-point motion or heat holds it. The ions' response holds only at a minimum. Moving the atoms along the vibration at 44i cm⁻¹ would lower the space group to P2_1. From the electrons and the real vibrations alone, the static permittivity would be 7.39 along b, and from 13.7 to 21.7 in the plane of a and c, with a mean of 14.3. That leaves out a polar vibration that came out imaginary or at zero, so a real crystal's value may be far higher for a field along that vibration's dipole.", "The lowest optical vibration's kinetic energy is 48% F and 47% Sn, and the highest one's 95% F.", "By site, the lowest vibration's kinetic energy is 47% Sn and 36% F4.", "The structure's symmetry forbids piezoelectricity."], "on_the_method": {"known_error": "In our tests against measurements, in r²SCAN, electronic permittivities under 5, in transition metals' compounds, were typically 10% off (4 crystals)."}}, "run_times": {"this_property": ["r²SCAN+rVV10 finite-difference Γ-point phonons with their ground state (18 atoms, 40 k-points): 98 s on 16 vCPUs (Intel Xeon).", "r²SCAN DFPT permittivity and Born charges with their ground state (18 atoms, 40 k-points, further k-points of its own for the field's response): 17 s on 16 vCPUs (AMD EPYC).", "Together these used 31 vCPU-minutes."]}}